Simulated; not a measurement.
{"title": "Selective deposition: the packing of a layer of hexyne [3-hexyne] on Cu₂O(100) with 5.6 bridging OH per nm² (a model of copper's native oxide)", "series": [{"series": "Selective deposition: a layer of hexyne [3-hexyne] on each surface", "what_changes": "the surface"}, {"series": "Selective deposition: a layer of each inhibitor on Cu₂O(100) with 5.6 bridging OH per nm² (a model of copper's native oxide)", "what_changes": "the inhibitor"}], "layer": "a layer of C₆H₁₁ from hexyne, held by C–O and C–Cu bonds, in place of some of the face's H", "equation": "hexyne + H* → C₆H₁₁*", "notation": "A star marks what is bound to the surface.", "method": {"slab": "The slab was cut from the bulk crystal, with 4 planes of Cu, and an H on each outer O of both sides, so that every Cu is Cu(I) with two bonds. The whole slab was relaxed, and its lower half then held. Three anneals of 1.5 ps from 550 K in r²SCAN+rVV10 found no lower form. For this record DFT relaxed all but the 56 held atoms of the slab's 120 (Cu₆₄H₁₆O₄₀), in a periodic cell of 11.96 by 11.96 Å at 90° (1.43 nm²) that is 27.5 Å high.", "dft": "Plane-wave PAW DFT, with a cutoff of 540 eV (around which the plane waves fade out), the Γ point alone, Gaussian smearing of 0.01 eV and a dipole correction. Each gas is one molecule in a box, at the same cutoff. Structures were converged on r²SCAN+rVV10's own forces, nearly always to 0.04 eV/Å, and to 0.1 unless a doubt says otherwise, by our optimiser, in which a learned potential only chooses the next point. Each energy is then a single point with a search for lower electronic states, magnetic ones included. The values in HSE06-D3(BJ), optB88-vdW and rev-vdW-DF2 are such single points on r²SCAN+rVV10's structures, and not those methods' own minima or saddles.", "form": "Its form is the product of a first reaction on the clean face: addition of the face's O–H across its C≡C bond.", "search": "Molecules were added one at a time, from 405 starts in all, which the potential PET-MAD (PET-MAD-S 1.6, learned from r²SCAN without spin), with D3(BJ) added, relaxed and ranked. In that search each took the lowest site that was left, and the earlier ones kept theirs, though DFT may have preferred other sites at each coverage. The best were also annealed from 450 K with a second learned potential. At each listed coverage DFT took a few steps from the best few of each search, and relaxed the lowest. A lower packing may exist."}, "known_errors": ["This method's transition states missed our check against measurements: r²SCAN+rVV10 put 18 of 19, mostly of small molecules on silicon and metals, lower against the gas than experiments do, and was off by 0.38 eV on average (76% of their mean size, or 3.7 decades in a rate at 250 °C), and rev-vdW-DF2 by 0.30 eV (59%). A second check judged r²SCAN+rVV10's mean errors by pass marks that we fixed beforehand. Its measurements are mostly of small molecules, and its desorptions mostly of weakly bound ones, near 200 K. The 55 free-energy barriers to desorption from metals were 22% off, mostly too high, which passes, but is no better than guessing one value for all (rev-vdW-DF2 was 30% off, mostly too low, and misses). Without Au and Ag r²SCAN+rVV10's error is 32%, which would miss. The 31 on bare oxides and graphite were 18% off, which passes (rev-vdW-DF2 was 29% off, and misses). The 20 prefactors of desorption were 1.5 decades off, mostly too high, which only just passes, but is no better than guessing one value for all. The 16 free-energy barriers to a first reaction on metals were 26% off, mostly too low, which misses (rev-vdW-DF2 was 26% off, mostly too low, and misses). The 14 free-energy barriers to a layer's decomposition on metals were 51% off, mostly too high, which misses, and is no better than guessing one value for all (rev-vdW-DF2 was 50% off, and misses). The worst was four times too high, in a perfect layer that left its fragments no free site, and 3 more layers gave no value. The 10 chances that a precursor reacts at a collision were 4.2 decades off, too high in 8, which misses, and is no better than guessing one value for all (rev-vdW-DF2 was 4.0 decades off, too high in 8, and misses). About half of those references are our estimates from the dose that saturates a face, whereas the calculation is for its best site. The 12 chances that H₂ or CH₄ reacts at a collision with a metal were 1.6 decades off, too high in 12, which passes (rev-vdW-DF2 was 1.0 decades off, too high in 10, and passes). The 43 full layers' densities were 27% off, which misses. On metals the outcome was right for 42 of 43 molecules that react on heating, and 18 of 27 that leave whole, which misses. Another 5 of its slowest cases hadn't ended. No rate was checked for a precursor of Mo, Ru or Hf, on a native oxide, or for any precursor on a layer.", "Of 30 random early layers that were searched again, twice as hard and from another seed, 28 (nine on conductors) were compared in r²SCAN+rVV10, as the other two had since been given another form. The full layer's count changed in 10 (36%), by one molecule in seven and by two in three, so its density is rough. At the same coverage the mean energy of adding moved by 0.05 eV on average (4% of its mean size), either way. The first molecule's moved by over 0.1 eV in five, and by 0.69 eV (32%) at most.", "A real native oxide is disordered, can have Cu(II) at its top, and has the metal beneath it. This slab has none of those, and no Cu that lacks a bond.", "Every molecule takes one form, that of the first on the clean face, and counts only if it lies about as close to the face as that. Later reactions, such as further bonds to the face or cross-links, are left out, as are the barriers to adding each molecule. The cell holds a whole number of molecules, so the density comes in steps of 0.70 per nm². A real layer has disorder and gaps that so small a cell can't show.", "Energies are electronic ones, extrapolated to no smearing, with no zero-point, thermal or entropy terms and no spin–orbit coupling. They hold for this slab and coverage, and the slab's size wasn't varied for this case.", "These are calculated steps on ideal slabs, and no forecast of whether or where a film grows, even where the methods agree. A rule that we built on such steps called 22 of 50 published cases of selective deposition rightly (44%), where always saying “no selectivity” gets 25."], "coverages": {"about": "An energy of adding is the equation's, for each molecule that was added since the row before, and is negative where that is favourable. Heights are those of each molecule's top atom above the clean face's four highest heavy atoms. The hidden share and the widest opening (a circle's diameter) are of the molecules' van der Waals spheres, seen from straight above. The spacing is the mean distance to the nearest molecule's foot. Charges are Bader's, for each molecule's largest fragment. All but the energies are r²SCAN+rVV10's.", "in_order": [{"molecules": 0, "per_nm2": 0.0, "protons_on_the_face": {"O–H": 8}, "dipole_e_Å": 0.01, "levels_from_the_vacuum_eV": {"highest_filled": -4.16, "lowest_empty": -3.01}}, {"molecules": 1, "per_nm2": 0.7, "energy_of_adding_eV": {"r²SCAN+rVV10": -1.74, "rev-vdW-DF2": -1.53, "optB88-vdW": -1.67, "HSE06-D3(BJ)": -1.81}, "bonds_to_the_face": {"C–O": {"for_each_molecule": 1.0, "mean_Å": 1.38}}, "heights_Å": [3.5], "spacing_Å": 12.0, "hidden_share": 0.25, "widest_opening_Å": 8.8, "charge_e": 0.54, "protons_on_the_face": {"O–H": 7}, "dipole_e_Å": 0.06, "levels_from_the_vacuum_eV": {"highest_filled": -4.09, "lowest_empty": -2.94}}, {"molecules": 2, "per_nm2": 1.4, "bonds_to_the_face": {"C–O": {"for_each_molecule": 1.0, "mean_Å": 1.38}}, "heights_Å": [3.7, 4.1], "spacing_Å": 4.3, "hidden_share": 0.49, "widest_opening_Å": 7.8, "charge_e": 0.55, "protons_on_the_face": {"O–H": 6}, "dipole_e_Å": 0.1, "levels_from_the_vacuum_eV": {"highest_filled": -4.04, "lowest_empty": -2.89}}, {"molecules": 3, "per_nm2": 2.1, "bonds_to_the_face": {"C–O": {"for_each_molecule": 1.0, "mean_Å": 1.38}}, "heights_Å": [3.5, 3.6, 3.9], "spacing_Å": 4.8, "hidden_share": 0.73, "widest_opening_Å": 3.1, "charge_e": 0.55, "protons_on_the_face": {"O–H": 5}, "dipole_e_Å": 0.19, "levels_from_the_vacuum_eV": {"highest_filled": -3.93, "lowest_empty": -2.78}}, {"molecules": 4, "per_nm2": 2.8, "is": "the full layer", "bonds_to_the_face": {"C–O": {"for_each_molecule": 1.0, "mean_Å": 1.35}, "C–Cu": {"for_each_molecule": 0.5, "mean_Å": 2.14}}, "heights_Å": [4.0, 4.0, 4.7, 5.2], "spacing_Å": 4.8, "hidden_share": 0.89, "widest_opening_Å": 1.8, "charge_e": 0.57, "protons_on_the_face": {"O–H": 4}, "dipole_e_Å": 0.29, "levels_from_the_vacuum_eV": {"highest_filled": -3.78, "lowest_empty": -2.66}}, {"molecules": 5, "per_nm2": 3.5, "is": "one more than the full layer", "bonds_to_the_face": {"C–O": {"for_each_molecule": 1.0, "mean_Å": 1.35}, "C–Cu": {"for_each_molecule": 0.2, "mean_Å": 1.98}}, "heights_Å": [3.6, 3.7, 4.8, 5.2, 5.6], "spacing_Å": 4.3, "hidden_share": 0.97, "widest_opening_Å": 0.9, "charge_e": 0.6, "protons_on_the_face": {"O–H": 3}, "dipole_e_Å": 0.15, "levels_from_the_vacuum_eV": {"highest_filled": -3.93, "lowest_empty": -2.92}}]}, "full_layer": {"criterion": "By our own criterion the layer is full once further molecules would each gain over 0.5 eV less than the first, on average. That is the least limit that we use.", "molecules": 4, "per_nm2": 2.8, "count_by_each_method_among_the_listed_coverages": {"r²SCAN+rVV10": 4, "rev-vdW-DF2": 4, "optB88-vdW": 4, "HSE06-D3(BJ)": 4}}, "values": [{"quantity": "the energy of adding the first molecule", "eV": {"r²SCAN+rVV10": -1.74, "rev-vdW-DF2": -1.53, "optB88-vdW": -1.67, "HSE06-D3(BJ)": -1.81}, "agreement": "The slab's 4 methods with dispersion agree on the sign, and span 0.28 eV, or 16% of r²SCAN+rVV10's value."}, {"quantity": "the mean energy of adding a molecule, up to the full layer", "eV": {"r²SCAN+rVV10": -1.78, "rev-vdW-DF2": -1.57, "optB88-vdW": -1.74, "HSE06-D3(BJ)": -1.8}, "agreement": "The slab's 4 methods with dispersion agree on the sign, and span 0.23 eV, or 13% of r²SCAN+rVV10's value."}], "structure": {"about": "The full layer as r²SCAN+rVV10 relaxed it, in Å, without the hydrogens on carbon. The vacuum lies along +z.", "cell_in_the_plane": [[11.96, 0.0], [0.0, 11.96]], "molecules": ["C 3.15 7.75 19.30; C 4.23 7.53 18.23; C 3.69 7.29 16.86; C 3.52 6.11 16.25; C 3.82 4.76 16.84; C 2.59 3.89 17.04", "C -2.96 11.18 18.09; C -1.78 10.22 18.14; C -1.14 10.02 16.79; C -0.46 8.94 16.37; C -0.15 7.76 17.24; C -0.18 6.38 16.59", "C 5.34 12.60 17.65; C 5.24 11.55 16.54; C 4.10 11.84 15.59; C 2.74 11.74 15.98; C 2.29 10.91 17.14; C 1.56 11.76 18.19", "C 9.39 3.27 18.85; C 8.22 3.42 17.88; C 8.63 4.11 16.61; C 8.28 5.33 16.18; C 7.33 6.27 16.85; C 8.04 7.51 17.41"], "atoms_of_the_face_that_they_are_bonded_to": "Cu 3.57 10.50 14.24; O 3.00 6.05 14.98; O 1.80 12.43 15.40; O 8.84 5.81 15.03; O 0.17 8.94 15.16"}, "notes_on_the_results": {"doubts": ["By r²SCAN+rVV10 this form wouldn't be taken up in 100 s at 100 Pa and then stay for a second, between 100 and 300 °C, so the layer may not form."]}, "run_times": ["search for a layer's packing with the learned potential PET-MAD and D3(BJ), 6 runs (137 to 222 atoms): 420 to 983 s each on 32 vCPUs (AMD EPYC, Intel Xeon).", "r²SCAN+rVV10 relaxation, with the learned potential PET-MAD choosing the steps, 3 runs (120 to 168 atoms): 28 to 592 s each on 16 vCPUs (AMD EPYC, Intel Xeon).", "r²SCAN+rVV10 single point, with a search for lower electronic states, 8 runs (120 to 200 atoms): 106 to 562 s each on 16 vCPUs (AMD EPYC, Intel Xeon).", "anneals by molecular dynamics, and relaxations with a learned potential, and not DFT, 5 runs (136 to 200 atoms): 56 to 178 s each on one shared H100.", "r²SCAN+rVV10 start of a relaxation, with the learned potential PET-MAD choosing the steps, 25 runs (136 to 200 atoms): 53 to 271 s each on 16 vCPUs (AMD EPYC, Intel Xeon).", "r²SCAN+rVV10 relaxation of a molecule in the DFT code, with the learned potential PET-MAD choosing the steps (16 atoms): 64 s on 8 vCPUs (AMD EPYC).", "r²SCAN+rVV10 single point of a molecule in the DFT code, with a search for lower electronic states (16 atoms): 82 s on 8 vCPUs (AMD EPYC).", "search for a layer's weakest molecule with the learned potential PET-MAD and D3(BJ) (188 atoms): 85 s on 16 vCPUs (Intel Xeon).", "rev-vdW-DF2 single point, with a search for lower electronic states, 7 runs (120 to 200 atoms): 51 to 281 s each on 16 vCPUs (AMD EPYC, Intel Xeon).", "optB88-vdW single point, with a search for lower electronic states, 7 runs (120 to 200 atoms): 66 to 322 s each on 16 vCPUs (AMD EPYC, Intel Xeon).", "HSE06-D3(BJ) single point, with a search for lower electronic states (120 atoms): 21 s on one H200.", "HSE06-D3(BJ) single point, with a search for lower electronic states, 6 runs (136 to 200 atoms): 26 to 29 s each on one H100.", "rev-vdW-DF2 single point of a molecule in the DFT code, with a search for lower electronic states (16 atoms): 60 s on 8 vCPUs (AMD EPYC).", "optB88-vdW single point of a molecule in the DFT code, with a search for lower electronic states (16 atoms): 50 s on 8 vCPUs (AMD EPYC).", "HSE06-D3(BJ) single point of a molecule in the DFT code, with a search for lower electronic states (16 atoms): 47 s on 8 vCPUs (AMD EPYC)."]}